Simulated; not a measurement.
{"material": "BaSnO₃/PbHf₀.₂₅Sn₀.₇₅O₃ on PrScO₃(001)", "family": "junctions of perovskite oxides", "design": {"substrate": "PrScO3", "face": "001", "first": "BaSnO3", "second": "PbHf0.25Sn0.75O3"}, "junction": "BaSnO₃/PbHf₀.₂₅Sn₀.₇₅O₃ on PrScO₃(001)", "structure": "perovskite", "substrate": "PrScO₃", "face": "(001)", "method": {"program": "dft", "version": "0.2.0 for most permittivities and relaxations of superlattices", "settings": "PAW at 520 eV. Each layer is relaxed in r²SCAN as a strained bulk crystal. Its band edges are those of a dielectric-dependent hybrid, which is PBE0 with its share of exact exchange set once to the inverse of the layer's electronic permittivity in r²SCAN. r²SCAN adds the shifts from a finer k-mesh and from spin–orbit coupling. The potentials at the atoms of an r²SCAN superlattice line up the two layers, whose middles are held while the interfaces relax, and the barriers are the mean of its two interfaces'."}, "check_against_measurements": {"summary": "The barrier for holes was compared with five measured junctions (Schafranek et al., 2011; Treske et al., 2015; Baniecki et al., 2017; Kim et al., 2019; Hoffmann et al., 2026), which are too few for a verdict. Two of the five are photoemission values that their authors think 0.3 and 0.4 eV too small, and two more junctions were left out since laboratories disagree. Its mean error was 0.58 eV in a value, more than the measured values' mean size of 0.34 eV, and 0.43 eV in a change between two junctions, which beats predicting no change (0.73 eV) only through one of the five. Two barriers calculated as 1.1 eV were measured as 0.16 and 0.30 eV, and one calculated as −0.54 eV as 0.15 eV. HSE06, which hadn't been chosen beforehand, did better on the same five, with 0.37 eV in a value and 0.16 eV in a change. The barrier for electrons did worse than predicting no change, with a mean error of 1.2 eV on six junctions, whose values were derived from valence offsets and gaps, or from tunnelling fits that their authors call underestimates (Kim et al., 2017 and 2019; Cho et al., 2021). Alloys and the gaps are unchecked.", "properties": {"barrier for holes": {"bar": "missed, with too few cases, an error in a change of 0.43 eV, against a bar of 0.35 and 0.73 for predicting no change, and an error in a value of 0.58 eV, against a bar of 0.17", "least_change_taken_as_resolved": "0.75 eV"}}, "failed": {"barrier for electrons": "an error in a change of 0.83 eV, against a bar of 0.13 and 0.27 for predicting no change"}}, "warnings": "An alloy is one small ordered cell, the interfaces are undoped, and the atoms don't vibrate. Whether a layer could be grown, or would relax its strain, separate or take another structure, is untested. Each bulk layer keeps a centre of inversion, so a ferroelectric is calculated unpolarised. The superlattice's free planes can polarise. In five junctions with a titanate, barring their moves in the plane changed the r²SCAN line-up by up to 0.05 eV. Relaxed in the DFT code's r²SCAN, eleven alloys' lattice constants lay from 0.1% below to 0.8% above the interpolated ones, so an alloy's strains can be out by that much. Two B cations in equal amounts are in rock-salt order, whose gap may be far from a random alloy's. The layers share an AO plane at one interface and a BO₂ plane at the other, and the barriers are the mean of the two. Those planes leave no charge even where the cations' valences differ, so any electron gas is left out.", "definitions": "The barrier for electrons is the second layer's conduction edge less the first's, and that for holes is the first's valence edge less the second's. Of the four methods, the last is the result, and the only one that the check against measurements speaks of. The substrate only sets the lattice in the plane. Strain is positive under tension, against a lattice that in an alloy is interpolated linearly between calculated ones.", "barriers_from_the_first_layer_into_the_second_eV": {"r²SCAN": {"electrons": 1.46, "holes": -0.5}, "HSE06": {"electrons": 1.446, "holes": -0.841}, "dielectric-dependent hybrid": {"electrons": 1.325, "holes": -1.107}, "that hybrid with spin–orbit coupling": {"electrons": 0.978, "holes": -1.098}}, "calculated_alignment": "staggered (type II)", "layers": [{"material": "BaSnO₃", "is_an_ordered_model_of_an_alloy": false, "strains_along_the_cell_vectors_in_the_plane_percent": [-2.29, -2.29], "principal_strains_in_the_plane_percent": [-2.29, -2.29], "strain_along_the_growth_percent": 1.67, "mean_bonds_A": {"Sn–O": 2.047}, "mean_B_O_B_angles_degrees": {"in the plane": 173.9, "across the plane": 180.0}, "electronic_permittivity_r2scan": 4.26, "share_of_exact_exchange": 0.235, "orbitals_of_the_edges_r2scan": {"valence": {"O 2p": 0.998}, "conduction": {"O 2s": 0.263, "O 2p": 0.033, "Sn 5s": 0.652, "Ba 5s": 0.007, "Ba 6s": 0.044}}, "gap_eV": {"r²SCAN": 2.011, "HSE06": 2.972, "dielectric-dependent hybrid": 3.548, "that hybrid with spin–orbit coupling": 3.555}, "structure_before_relaxing_A": {"symbols": ["O", "O", "O", "O", "O", "O", "O", "O", "O", "O", "O", "O", "Sn", "Sn", "Sn", "Sn", "Ba", "Ba", "Ba", "Ba"], "cell": [[5.708, 0.0, 0.0], [0.0, 5.708, 0.0], [0.0, 0.0, 8.377834]], "positions": [[1.2843, 1.5697, -0.209442], [4.1383, 1.2843, 0.209442], [1.5697, 4.4237, -0.209442], [4.4237, 4.1383, 0.209442], [0.285406, 0.0, 2.094458], [2.568594, 2.854, 2.094458], [1.5697, 1.2843, 4.398359], [4.4237, 1.5697, 3.979475], [1.2843, 4.1383, 4.398359], [4.1383, 4.4237, 3.979475], [-0.285406, 0.0, 6.283375], [3.139406, 2.854, 6.283375], [0.0, 0.0, 0.0], [2.854, 2.854, 0.0], [0.0, 0.0, 4.188917], [2.854, 2.854, 4.188917], [2.854, 0.0, 2.094458], [0.0, 2.854, 2.094458], [2.854, 0.0, 6.283375], [0.0, 2.854, 6.283375]]}, "structure_after_relaxing_A": {"symbols": ["O", "O", "O", "O", "O", "O", "O", "O", "O", "O", "O", "O", "Sn", "Sn", "Sn", "Sn", "Ba", "Ba", "Ba", "Ba"], "cell": [[5.708, 0.0, 0.0], [0.0, 5.708, 0.0], [0.0, -0.000466, 8.400093]], "positions": [[1.350607, 1.502958, 8.399229], [4.204607, 1.350576, 0.000864], [1.503393, 4.356958, 8.399229], [4.357393, 4.204576, 0.000864], [0.000849, -0.000116, 2.100023], [2.853151, 2.853884, 2.100023], [1.503393, 1.350343, 4.20091], [4.357393, 1.503191, 4.199183], [1.350607, 4.204343, 4.20091], [4.204607, 4.357191, 4.199183], [5.707151, -0.000349, 6.30007], [2.854849, 2.853651, 6.30007], [-0.0, 0.0, -0.0], [2.854, 2.854, -0.0], [-0.0, -0.000233, 4.200047], [2.854, 2.853767, 4.200047], [2.854062, -0.000116, 2.100023], [-6.2e-05, 2.853884, 2.100023], [2.853938, -0.000349, 6.30007], [6.2e-05, 2.853651, 6.30007]]}}, {"material": "PbHf₀.₂₅Sn₀.₇₅O₃", "is_an_ordered_model_of_an_alloy": true, "strains_along_the_cell_vectors_in_the_plane_percent": [-1.13, -1.13], "principal_strains_in_the_plane_percent": [-1.13, -1.13], "strain_along_the_growth_percent": 1.35, "mean_bonds_A": {"Hf–O": 2.072, "Sn–O": 2.062}, "mean_B_O_B_angles_degrees": {"in the plane": 159.1, "across the plane": 164.6}, "electronic_permittivity_r2scan": 5.56, "share_of_exact_exchange": 0.18, "orbitals_of_the_edges_r2scan": {"valence": {"O 2s": 0.006, "O 2p": 0.709, "Sn 5p": 0.01, "Pb 6s": 0.266, "Pb 6p": 0.008}, "conduction": {"O 2s": 0.137, "O 2p": 0.061, "Hf 5d": 0.015, "Pb 6p": 0.783}}, "gap_eV": {"r²SCAN": 2.971, "HSE06": 3.577, "dielectric-dependent hybrid": 3.766, "that hybrid with spin–orbit coupling": 3.435}, "structure_before_relaxing_A": {"symbols": ["O", "O", "O", "O", "O", "O", "O", "O", "O", "O", "O", "O", "Hf", "Sn", "Sn", "Sn", "Pb", "Pb", "Pb", "Pb"], "cell": [[5.708, 0.0, 0.0], [0.0, 5.708, 0.0], [0.0, 0.0, 8.219654]], "positions": [[1.2843, 1.5697, -0.205498], [4.1383, 1.2843, 0.205498], [1.5697, 4.4237, -0.205498], [4.4237, 4.1383, 0.205498], [0.285391, 0.0, 2.054914], [2.568609, 2.854, 2.054914], [1.5697, 1.2843, 4.315325], [4.4237, 1.5697, 3.904329], [1.2843, 4.1383, 4.315325], [4.1383, 4.4237, 3.904329], [-0.285391, 0.0, 6.164741], [3.139391, 2.854, 6.164741], [0.0, 0.0, 0.0], [2.854, 2.854, 0.0], [0.0, 0.0, 4.109827], [2.854, 2.854, 4.109827], [2.854, 0.0, 2.054914], [0.0, 2.854, 2.054914], [2.854, 0.0, 6.164741], [0.0, 2.854, 6.164741]]}, "structure_after_relaxing_A": {"symbols": ["O", "O", "O", "O", "O", "O", "O", "O", "O", "O", "O", "O", "Hf", "Sn", "Sn", "Sn", "Pb", "Pb", "Pb", "Pb"], "cell": [[5.708, 0.0, 0.0], [0.0, 5.708, 0.0], [0.040444, -0.042822, 8.274202]], "positions": [[1.269799, 1.597555, 8.078167], [4.046207, 1.210558, 0.00266], [1.702237, 4.454621, 8.271542], [4.478644, 4.067623, 0.196034], [0.191274, 0.161717, 2.08694], [2.643261, 2.626306, 2.084017], [1.709175, 1.14667, 4.345689], [4.582292, 1.688672, 4.133196], [1.166152, 3.976506, 4.141006], [4.039268, 4.518508, 3.928513], [5.55717, -0.204538, 6.187261], [3.105182, 3.038873, 6.190185], [-0.0, -0.0, -0.0], [2.854, 2.854, 0.0], [0.020222, -0.021411, 4.137101], [2.874222, 2.832589, 4.137101], [2.813671, 0.05536, 2.043152], [0.069681, 2.804524, 2.110675], [2.934772, -0.098181, 6.23105], [-0.029238, 2.860654, 6.163526]]}}], "superlattice": {"thicknesses_A": {"BaSnO₃": 23.1, "PbHf₀.₂₅Sn₀.₇₅O₃": 26.9}, "atoms_held": [1, 3, 6, 8, 11, 14, 17, 20, 23, 26, 29, 31, 34, 36, 39, 42, 45, 48, 51, 53, 56, 59, 63, 66, 70, 73, 76, 79, 82, 85, 89, 92, 95, 98, 102, 105, 108, 111, 115, 118], "structure_before_relaxing_A": {"symbols": ["O", "O", "O", "O", "O", "O", "O", "O", "O", "O", "O", "O", "O", "O", "O", "O", "O", "O", "O", "O", "O", "O", "O", "O", "O", "O", "O", "O", "O", "O", "O", "O", "O", "Sn", "Sn", "Sn", "Sn", "Sn", "Sn", "Sn", "Sn", "Sn", "Sn", "Sn", "Ba", "Ba", "Ba", "Ba", "Ba", "Ba", "Ba", "Ba", "Ba", "Ba", "Ba", "O", "O", "O", "O", "O", "O", "O", "O", "O", "O", "O", "O", "O", "O", "O", "O", "O", "O", "O", "O", "O", "O", "O", "O", "O", "O", "O", "O", "O", "O", "O", "O", "O", "O", "O", "O", "O", "O", "O", "Hf", "Hf", "Hf", "Sn", "Sn", "Sn", "Sn", "Sn", "Sn", "Sn", "Sn", "Sn", "Sn", "Pb", "Pb", "Pb", "Pb", "Pb", "Pb", "Pb", "Pb", "Pb", "Pb", "Pb", "Pb", "Pb"], "cell": [[5.708, 0.0, 0.0], [0.0, 5.708, 0.0], [0.131443, -0.140453, 49.991412]], "positions": [[1.48205, 1.362971, 49.990548], [1.350607, 1.502958, 8.399229], [1.350607, 1.502492, 16.799322], [4.204607, 1.35011, 8.400957], [4.204607, 1.349644, 16.80105], [1.634836, 4.216971, 49.990548], [1.503393, 4.356958, 8.399229], [1.503393, 4.356492, 16.799322], [4.357393, 4.20411, 8.400957], [4.357393, 4.203644, 16.80105], [5.708849, -0.000116, 2.100023], [5.708849, -0.000582, 10.500116], [5.708849, -0.001048, 18.900209], [2.853151, 2.853884, 2.100023], [2.853151, 2.853418, 10.500116], [2.853151, 2.852952, 18.900209], [1.503393, 1.350343, 4.20091], [1.503393, 1.349877, 12.601003], [1.503393, 1.349411, 21.001096], [4.357393, 1.503191, 4.199183], [4.357393, 1.502725, 12.599276], [4.357393, 1.502259, 20.999369], [1.350607, 4.204343, 4.20091], [1.350607, 4.203877, 12.601003], [1.350607, 4.203411, 21.001096], [4.204607, 4.357191, 4.199183], [4.204607, 4.356725, 12.599276], [4.204607, 4.356259, 20.999369], [5.707151, -0.000349, 6.30007], [5.707151, -0.000815, 14.700163], [2.854849, 2.853651, 6.30007], [2.854849, 2.853185, 14.700163], [2.854849, 2.852719, 23.100256], [0.0, -0.0, -0.0], [5.708, -0.000466, 8.400093], [5.708, -0.000932, 16.800186], [2.854, 2.853534, 8.400093], [2.854, 2.853068, 16.800186], [5.708, -0.000233, 4.200047], [5.708, -0.000699, 12.60014], [5.708, -0.001165, 21.000233], [2.854, 2.853767, 4.200047], [2.854, 2.853301, 12.60014], [2.854, 2.852835, 21.000233], [2.854062, -0.000116, 2.100023], [2.854062, -0.000582, 10.500116], [2.854062, -0.001048, 18.900209], [5.707938, 2.853884, 2.100023], [5.707938, 2.853418, 10.500116], [5.707938, 2.852952, 18.900209], [2.853938, -0.000349, 6.30007], [2.853938, -0.000815, 14.700163], [5.708062, 2.853651, 6.30007], [5.708062, 2.853185, 14.700163], [5.708062, 2.852719, 23.100256], [1.239466, 1.62839, 24.972771], [1.27991, 1.585568, 33.246973], [1.320354, 1.542746, 41.521175], [4.056318, 1.198571, 25.171466], [4.096762, 1.155749, 33.445668], [4.137206, 1.112927, 41.71987], [4.046207, 1.210558, 0.00266], [1.671904, 4.485456, 25.166146], [1.712348, 4.442634, 33.440348], [1.752792, 4.399812, 41.71455], [4.488755, 4.055636, 25.36484], [4.529199, 4.012814, 33.639042], [4.569643, 3.969992, 41.913244], [4.478644, 4.067623, 0.196034], [0.201385, 0.14973, 27.255746], [0.241829, 0.106908, 35.529948], [0.282273, 0.064086, 43.80415], [2.653372, 2.614319, 27.252823], [2.693816, 2.571497, 35.527025], [2.73426, 2.528675, 43.801227], [1.719286, 1.134683, 29.514495], [1.75973, 1.091861, 37.788697], [1.800174, 1.049039, 46.062899], [4.592403, 1.676685, 29.302002], [4.632847, 1.633863, 37.576204], [4.673291, 1.591041, 45.850406], [1.176263, 3.964519, 29.309812], [1.216707, 3.921697, 37.584014], [1.257151, 3.878875, 45.858216], [4.049379, 4.506521, 29.097319], [4.089823, 4.463699, 37.371521], [4.130267, 4.420877, 45.645723], [5.526837, 5.534297, 23.081865], [5.567281, 5.491475, 31.356067], [5.607725, 5.448653, 39.630269], [5.648169, 5.405831, 47.904471], [3.115293, 3.026886, 31.358991], [3.155737, 2.984064, 39.633193], [3.196181, 2.941242, 47.907395], [5.718111, -0.011987, 25.168806], [5.758555, -0.054809, 33.443008], [5.798999, -0.097631, 41.71721], [2.864111, 2.842013, 25.168806], [2.904555, 2.799191, 33.443008], [2.944999, 2.756369, 41.71721], [2.854, 2.854, 0.0], [5.738333, -0.033398, 29.305907], [5.778777, -0.07622, 37.580109], [5.819221, -0.119042, 45.854311], [2.884333, 2.820602, 29.305907], [2.924777, 2.77778, 37.580109], [2.965221, 2.734958, 45.854311], [2.823782, 0.043373, 27.211958], [2.864226, 0.000551, 35.48616], [2.90467, -0.042271, 43.760362], [0.079792, 2.792537, 27.279481], [0.120236, 2.749715, 35.553683], [0.16068, 2.706893, 43.827885], [2.904439, 5.640654, 23.125654], [2.944883, 5.597832, 31.399856], [2.985327, 5.55501, 39.674058], [3.025771, 5.512188, 47.94826], [5.688873, 2.848667, 31.332332], [5.729317, 2.805845, 39.606534], [5.769761, 2.763023, 47.880736]]}, "structure_after_relaxing_A": {"symbols": ["O", "O", "O", "O", "O", "O", "O", "O", "O", "O", "O", "O", "O", "O", "O", "O", "O", "O", "O", "O", "O", "O", "O", "O", "O", "O", "O", "O", "O", "O", "O", "O", "O", "Sn", "Sn", "Sn", "Sn", "Sn", "Sn", "Sn", "Sn", "Sn", "Sn", "Sn", "Ba", "Ba", "Ba", "Ba", "Ba", "Ba", "Ba", "Ba", "Ba", "Ba", "Ba", "O", "O", "O", "O", "O", "O", "O", "O", "O", "O", "O", "O", "O", "O", "O", "O", "O", "O", "O", "O", "O", "O", "O", "O", "O", "O", "O", "O", "O", "O", "O", "O", "O", "O", "O", "O", "O", "O", "O", "Hf", "Hf", "Hf", "Sn", "Sn", "Sn", "Sn", "Sn", "Sn", "Sn", "Sn", "Sn", "Sn", "Pb", "Pb", "Pb", "Pb", "Pb", "Pb", "Pb", "Pb", "Pb", "Pb", "Pb", "Pb", "Pb"], "cell": [[5.708, 0.0, 0.0], [0.0, 5.708, 0.0], [0.131443, -0.140453, 49.991412]], "positions": [[1.371465, 1.472877, 49.90072], [1.350607, 1.502958, 8.399229], [1.341802, 1.509642, 16.782336], [4.204607, 1.35011, 8.400957], [4.197785, 1.342548, 16.793008], [1.737753, 4.332716, 49.970432], [1.503393, 4.356958, 8.399229], [1.508512, 4.361377, 16.794476], [4.357393, 4.20411, 8.400957], [4.36125, 4.198257, 16.808254], [5.737471, 0.036002, 2.094713], [5.708849, -0.000582, 10.500116], [5.725347, 0.01431, 18.895904], [2.816642, 2.82373, 2.094415], [2.853151, 2.853418, 10.500116], [2.838682, 2.829602, 18.894282], [1.516634, 1.336387, 4.230828], [1.503393, 1.349877, 12.601003], [1.57553, 1.274885, 21.074065], [4.367464, 1.511849, 4.200716], [4.357393, 1.502725, 12.599276], [4.433755, 1.57299, 20.97305], [1.34102, 4.193364, 4.20142], [1.350607, 4.203877, 12.601003], [1.283135, 4.128301, 20.96653], [4.197855, 4.363137, 4.175602], [4.204607, 4.356725, 12.599276], [4.120812, 4.435667, 20.962398], [5.699975, -0.007875, 6.299837], [5.707151, -0.000815, 14.700163], [2.861793, 2.860549, 6.299813], [2.854849, 2.853185, 14.700163], [2.915785, 3.029098, 23.075841], [-0.003149, 0.00792, -0.008621], [5.708, -0.000466, 8.400093], [5.708448, -7.5e-05, 16.797148], [2.854, 2.853534, 8.400093], [2.852104, 2.850648, 16.796535], [5.710919, 0.000864, 4.199631], [5.708, -0.000699, 12.60014], [5.711774, -0.007727, 20.996399], [2.852173, 2.850052, 4.199542], [2.854, 2.853301, 12.60014], [2.857656, 2.840505, 20.992738], [2.860483, -0.007477, 2.107888], [2.854062, -0.000582, 10.500116], [2.851583, -0.00253, 18.896071], [5.708689, 2.852303, 2.112743], [5.707938, 2.853418, 10.500116], [5.705066, 2.854577, 18.875862], [2.855403, -0.002197, 6.303085], [2.853938, -0.000815, 14.700163], [5.709058, 2.852226, 6.303018], [5.708062, 2.853185, 14.700163], [5.722573, 2.831008, 23.062154], [1.241141, 1.616251, 25.083838], [1.27991, 1.585568, 33.246973], [1.318649, 1.544503, 41.528717], [4.071636, 1.202414, 25.144951], [4.096762, 1.155749, 33.445668], [4.135207, 1.11158, 41.718402], [4.08781, 1.246294, -0.020052], [1.655268, 4.457741, 25.157303], [1.712348, 4.442634, 33.440348], [1.753903, 4.401585, 41.713335], [4.479234, 4.054745, 25.300409], [4.529199, 4.012814, 33.639042], [4.57398, 3.965269, 41.908778], [4.45479, 4.106709, 0.10031], [0.172557, 0.121106, 27.266793], [0.241829, 0.106908, 35.529948], [0.273179, 0.054705, 43.804806], [2.686047, 2.62493, 27.263637], [2.693816, 2.571497, 35.527025], [2.741744, 2.535355, 43.801654], [1.727037, 1.125626, 29.488782], [1.75973, 1.091861, 37.788697], [1.817587, 1.028213, 46.034787], [4.601139, 1.681586, 29.313935], [4.632847, 1.633863, 37.576204], [4.673402, 1.594516, 45.851086], [1.171875, 3.955504, 29.312006], [1.216707, 3.921697, 37.584014], [1.246701, 3.873763, 45.856228], [4.032569, 4.521964, 29.122517], [4.089823, 4.463699, 37.371521], [4.124436, 4.426289, 45.684597], [5.60528, 5.632868, 23.077812], [5.57591, 5.494843, 31.35905], [5.607725, 5.448653, 39.630269], [5.639115, 5.391922, 47.909964], [3.10902, 3.022151, 31.362949], [3.155737, 2.984064, 39.633193], [3.161272, 2.911633, 47.91039], [5.722882, -0.021576, 25.177274], [5.758555, -0.054809, 33.443008], [5.797974, -0.097791, 41.717263], [2.867606, 2.826664, 25.176349], [2.904555, 2.799191, 33.443008], [2.944999, 2.757355, 41.71661], [2.845567, 2.856688, -0.00906], [5.735658, -0.038397, 29.312173], [5.778777, -0.07622, 37.580109], [5.823264, -0.110956, 45.855672], [2.889354, 2.82187, 29.312823], [2.924777, 2.77778, 37.580109], [2.957299, 2.731607, 45.85488], [2.819596, 0.049724, 27.217992], [2.864226, 0.000551, 35.48616], [2.902051, -0.037123, 43.770953], [0.093287, 2.783392, 27.279308], [0.120236, 2.749715, 35.553683], [0.156127, 2.711257, 43.826634], [2.932593, 5.562953, 23.064662], [2.943777, 5.597107, 31.397089], [2.985327, 5.55501, 39.674058], [3.047358, 5.506943, 47.947498], [5.690918, 2.84601, 31.341201], [5.729317, 2.805845, 39.606534], [5.74936, 2.803127, 47.915885]]}}, "run_times": ["r²SCAN relaxation of a strained layer in the DFT code, 4 runs (20 atoms): 33 to 71 s each on 16 vCPUs (AMD EPYC).", "r²SCAN bands and permittivity of a strained layer in the DFT code, 2 runs (20 atoms): 72 to 157 s each on 16 vCPUs (AMD EPYC).", "r²SCAN, HSE06, dielectric-dependent hybrid and spin–orbit levels of a strained layer in the DFT code, 2 runs (20 atoms): 294 to 341 s each on 16 vCPUs (Intel Xeon).", "r²SCAN relaxation of the superlattice (120 atoms): 381 s on 16 vCPUs (Intel Xeon)."]}